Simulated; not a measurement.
{"formula": "KAcSnS4", "space_group": "P2_1/m", "property": "orbital make-up of the electronic states", "method": {"name": "r²SCAN+rVV10, with Löwdin's projections of the states", "program": "our DFT code", "known_error": "In our tests on 61 crystals, our DFT code and VASP agreed within 0.05 eV on a centre and 1 point on a share nine times in ten, but another choice of orbitals often changes a share by 10 to 60% of itself, and typically moves a centre by 0.1 eV, or by 0.3 for an early metal's d and 0.7 for a metal's p."}, "notes": ["Our DFT code projects the states on free atoms' orbitals, made orthogonal by Löwdin's method, and our own script averages over energy, so counts and shares are approximate.", "A shell's centre is the mean energy of the middle 80% of its filled states, over all its element's atoms, and its marks are the means around their 10% and 90% points. Its count includes its share of the bonds, so a formally empty shell has one too.", "Energies are from the valence-band top, and states are counted down to −12 eV, or −17 for K 3p, Ac 6d, Sn 5s, Sn 5p and S 3p. A shell may have gaps between its marks, so its centre is a mean and needn't be a level. Weight in a distant band can pull a mark far out, and the centre too.", "The shares of the highest filled and the lowest empty state are means over any states that are degenerate with them. Those within 0.3 eV can differ, since a flatter band nearby can outweigh that state.", "The rest of the states lies in shells that aren't named, such as most elements' outer s, or in no orbital, as between the atoms. Most metals' empty p shells aren't projected on, so their neighbours' counts and shares take in part of that weight.", "The d shell of Ac is wide enough to take in part of the neighbours' states, so its weight in the filled states can be too high.", "The f shell of Ac is empty in the free atom, so its count is mixed in from other states, and its weight in the filled states depends much on the projection.", "These states are calculated without spin–orbit coupling, which would split Sn 5p.", "The remaining notes are on the crystal's structure and ground state.", "The gap in r²SCAN+rVV10 is typically 20 to 30% too narrow, by our tests."], "structure": {"cell": {"a": 7.062, "b": 6.864, "c": 8.697, "beta": 107.27}, "sites": [["K", "2e", 0.2353, 0.25, 0.4356], ["Ac", "2e", 0.2666, 0.25, 0.9405], ["Sn", "2e", 0.7225, 0.25, 0.8047], ["S", "2e", 0.9205, 0.25, 0.0825], ["S", "2e", 0.9267, 0.25, 0.6349], ["S", "4f", 0.493, 0.5135, 0.7685]], "relaxed_in": "r²SCAN+rVV10", "starting_structure": "a calculated one from the Alexandria database"}, "values": {"filled_shells": {"K 3p": {"electrons_per_atom": 6.0, "centre_eV": -13.03, "lower_mark_eV": -13.1, "upper_mark_eV": -12.8}, "Ac 6d": {"electrons_per_atom": 1.7, "centre_eV": null, "lower_mark_eV": null, "upper_mark_eV": -1.1}, "Ac 5f": {"electrons_per_atom": 0.5, "centre_eV": -2.85, "lower_mark_eV": -10.9, "upper_mark_eV": -0.6}, "Sn 5s": {"electrons_per_atom": 1.1, "centre_eV": -8.21, "lower_mark_eV": -13.1, "upper_mark_eV": -6.0}, "Sn 5p": {"electrons_per_atom": 2.0, "centre_eV": null, "lower_mark_eV": null, "upper_mark_eV": -2.5}, "S 3p": {"electrons_per_atom": 4.7, "centre_eV": -1.73, "lower_mark_eV": -3.9, "upper_mark_eV": -0.6}}, "shares_within_0.3_eV_of_the_valence_band_top_percent": {"S 3p": 94, "Ac 5f": 2, "Ac 6d": 1, "the rest": 3}, "shares_within_0.3_eV_of_the_conduction_band_bottom_percent": {"Sn 5s": 30, "S 3p": 30, "Ac 6d": 24, "Sn 5p": 1, "Ac 5f": 1, "the rest": 13}, "shares_of_the_highest_filled_state_percent": {"S 3p": 96, "Ac 6d": 2, "the rest": 2}, "shares_of_the_lowest_empty_state_percent": {"Ac 6d": 35, "Sn 5s": 27, "S 3p": 25, "Sn 5p": 2, "Ac 5f": 1, "the rest": 10}}, "ground_state": {"method": "r²SCAN+rVV10", "program": "our DFT code", "energy_above_hull_meV_per_atom": 23, "magnetic_order": "none"}, "notes_on_the_results": {"notes": ["Part of Ac 6d lies far down, among the s bands, which pull its lower mark down to −11.9 eV, and can pull its centre too, which comes out at −3.72 eV, so neither is given as a value.", "Part of Sn 5p lies far down, among the s bands, which pull its lower mark down to −12.2 eV, and can pull its centre too, which comes out at −5.52 eV, so neither is given as a value.", "The highest energy at which K 3p holds most of the states is −12.86 eV, with no empty range between that and the next filled states."]}, "run_times": {"this_property": ["Our DFT code, r²SCAN+rVV10 single point with density of states (14 atoms, 48 k-points, 504-point k-mesh for the density of states): 77 s on 16 vCPUs (Intel Xeon)."]}}